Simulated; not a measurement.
{"formula": "SrCoP", "space_group": "P4/nmm", "property": "Bader charges", "method": {"name": "r²SCAN+rVV10, with Bader's analysis of the density", "program": "our DFT code", "known_error": "In our tests on over 100 crystals, our DFT code's and VASP's mean charges of an element differed by 0.01 e in the median, and by about 0.3 e at most, in perchlorates, where our DFT code's match a calculation with all the electrons."}, "notes": ["A Bader charge is not an oxidation state: in a salt it's usually smaller, and in an alloy it also counts how the atoms share the space.", "Our own script averages the atoms' charges, and gives any maximum of the density on a bond between two like atoms of a non-metal or metalloid to those atoms.", "Electrons between the atoms, as in an electride, count as an atom's unless the density has a maximum there.", "The remaining notes are on the crystal's structure and ground state.", "r²SCAN puts the magnetic metals Cr, Fe and Co too low in energy beside many of their compounds, so one that has been made can seem unstable, most of all where that element is among its competing phases.", "r²SCAN+rVV10 can give a metal moments that are too large, or that the real one lacks, and can choose the wrong order."], "caution": "The crystal's structure or ground state is in some doubt; see the notes after the results.", "structure": {"origin_choice": 2, "cell": {"a": 3.812, "c": 8.933}, "sites": [["Sr", "2c", 0.25, 0.25, 0.2941], ["Co", "2a", 0.75, 0.25, 0], ["P", "2c", 0.25, 0.25, 0.8744]], "relaxed_in": "r²SCAN+rVV10", "starting_structure": "a calculated one from the Alexandria database"}, "values": {"mean_charges_e": {"Sr": 1.08, "Co": 0.07, "P": -1.15}, "mean_basin_volumes_Å3": {"Sr": 27.7, "Co": 11.7, "P": 25.6}}, "ground_state": {"method": "r²SCAN+rVV10", "program": "our DFT code", "energy_above_hull_meV_per_atom": 79, "magnetic_order": "ferromagnetic", "kind_of_order_is_decided_in_this_method": false}, "notes_on_the_results": {"notes": ["The remaining notes are on the crystal's structure and ground state.", "An estimate puts this formula's other structure higher. It rests on a stored DFT result in our DFT code's r²SCAN, shifted by a fit to the scale of our DFT code's r²SCAN+rVV10. Only the shift depends on a structure that a learned potential relaxed.", "The magnetic order is undecided, since the lowest states are too close to rank with confidence."]}, "run_times": {"this_property": ["Our DFT code, r²SCAN+rVV10 single point with Bader charges (6 atoms, 800 k-points, spin-polarised): 18 s on 16 vCPUs (AMD EPYC)."]}}